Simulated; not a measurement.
{"formula": "CaRuIn4", "space_group": "Pmma", "property": "optical response and colour of a metal", "method": {"name": "r²SCAN", "program": "dft", "known_error": "In our tests on 21 metals, its reflectance near 633 nm missed the measured one by 4 percentage points in the median, but by 19 to 28 in copper, TiN and AuAl₂, and in an earlier test by 38 in VN."}, "notes": ["The spectrum is that of independent particles, without local fields or spin–orbit coupling. The free electrons' damping isn't calculated, but taken as 0.1 eV. The transitions between bands are smeared by 0.1 eV, and their lifetimes, which would smooth peaks and dips, are left out.", "A reflectance is a flat surface's at normal incidence, and the colour is that of its mirror reflection in daylight. They and ε are means over polarisations. The film is free-standing and has that mean ε, and the sunlight is AM1.5G. The sphere is far smaller than the wavelength, and a value for a range is a mean over photon energy.", "The lowest plasmon is taken as the first energy at which ε₁ rises through zero with an ε₂ under 2, or under 5 if that zero is sharp. The strongest peak of energy loss can lie far higher. Over 8 eV ε₁ often grazes zero, so the plasmon can be many eV wide, and another zero could have counted. Its energy hasn't been tested against measurement."], "structure": {"cell": {"a": 8.829, "b": 4.208, "c": 7.506}, "sites": [["Ca", "2e", 0.25, 0, 0.3986], ["Ru", "2e", 0.25, 0, 0.8103], ["In", "2a", 0, 0, 0], ["In", "2f", 0.25, 0.5, 0.0648], ["In", "4j", 0.0678, 0.5, 0.685]], "relaxed_in": "r²SCAN", "starting_structure": "a calculated one from the Alexandria database"}, "values": {"unscreened_plasma_energy_of_free_electrons_eV": 3.36, "least_unscreened_plasma_energy_over_polarisations_eV": 2.63, "polarisation_of_plasmon_and_onset": "along b", "lowest_plasmon_eV": 12.23, "interband_onset_eV": null, "reflectance_percent": {"450 nm": 55, "550 nm": 57, "633 nm": 55, "650 nm": 56}, "permittivity_at_633_nm": {"ε1": 3.2, "ε2": 26}, "interband_ε2": {"0.5 eV": 34, "0.75 eV": 21, "1 eV": 17, "1.25 eV": 21, "1.5 eV": 29, "2 eV": 25, "3 eV": 16, "5 eV": 7.6}, "colour_CIELAB": {"L*": 80, "a*": -1, "b*": 1, "C*": 2}, "sunlight_absorbed_by_an_opaque_piece_percent": 45, "daylight_through_a_10_nm_film_percent": 18, "width_of_hyperbolic_range_eV": 0.0, "absorption_of_a_small_sphere_in_water_um2_per_um3": {"400 to 700 nm": 13, "700 to 1350 nm": 4.3}, "mean_interband_ε2_from_800_to_2500_nm": 22}, "ground_state": {"method": "r²SCAN", "program": "dft", "energy_above_hull_meV_per_atom": 70, "magnetic_order": "none"}, "notes_on_the_results": {"notes": ["The free electrons' plasma energy is 3.36 eV (3.1 along a, 4.1 along b and 2.6 along c). The plasmon is given for light polarised along b, where the crystal conducts best. That polarisation's ε₁ first rises through zero at 0.86 eV, but with an ε₂ of 19 that is too damped to count as a plasmon. The lowest zero that is sharp, or has little loss, is the plasmon at 12.23 eV.", "Up to 8 eV, the mean ε₂ of the transitions between bands has a local peak of 31 at 1.6 eV. For light polarised along b, the ε₂ of the transitions between bands is already over 1 at 0.3 eV, the lowest energy that is looked at, so no onset is given. A clear window, in which it stays under 1 just above the plasmon, is looked for only where the plasmon lies under 5 eV.", "At 633 nm, by axis, ε is −0.92 + 31i along a, 5.8 + 19i along b and 4.7 + 28i along c. Depending on the polarisation, it reflects 61% along a, 49% along b and 56% along c, a contrast of 12 points.", "The absorption of a small sphere of it in water has no strong, clear peak between 0.5 and 5 eV, but rises to 69 μm² per μm³ by 5 eV. The sphere's plasmon needs ε₁ near −3.5 and a small ε₂.", "From 1.92 eV to 2.71 eV, ε₁ is negative for one polarisation and positive for another, and that is the widest of several such stretches. But to count as hyperbolic it has to be larger in size than ε₂ in both, and no such range is 0.05 eV wide. Within that stretch it comes nearest at 2.20 eV, where ε is −5.3 + 26i along a, 4.7 + 23i along b and −0.17 + 24i along c."]}, "run_times": {"this_property": ["r²SCAN single point with independent-particle optics (12 atoms, 224 k-points, 112-point k-mesh for the optics, 179 bands, k·p interpolation between the k-points): 2.2 min on 4 vCPUs (AMD EPYC)."]}}